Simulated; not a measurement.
{"formula": "Sr11Al4Sn3", "space_group": "Fm-3m", "property": "Bader charges", "method": {"name": "r²SCAN, with Bader's analysis of the density", "program": "our DFT code", "known_error": "In our tests on over 100 crystals, our DFT code's and VASP's mean charges of an element differed by 0.01 e in the median, and by about 0.3 e at most, in perchlorates, where our DFT code's match a calculation with all the electrons."}, "notes": ["Sites are numbered by element in the order of the structure's list, and are given only where an element's atoms differ by 0.05 e or more.", "A Bader charge is not an oxidation state: in a salt it's usually smaller, and in an alloy it also counts how the atoms share the space.", "Our own script averages the atoms' charges, and gives any maximum of the density on a bond between two like atoms of a non-metal or metalloid to those atoms.", "The values leave out spin–orbit coupling.", "The remaining notes are on the crystal's structure and ground state.", "r²SCAN can give a metal moments that are too large, or that the real one lacks, and can choose the wrong order."], "caution": "Some of these results are doubtful; see the notes after them.", "structure": {"cell": {"a": 17.402}, "sites": [["Sr", "4a", 0, 0, 0], ["Sr", "4b", 0.5, 0.5, 0.5], ["Sr", "32f", 0.3711, 0.3711, 0.3711], ["Sr", "48h", 0, 0.1661, 0.1661], ["Al", "32f", 0.1949, 0.1949, 0.1949], ["Sn", "24e", 0.2834, 0, 0]], "relaxed_in": "r²SCAN", "starting_structure": "a calculated one from the Materials Project"}, "values": {"mean_charges_e": null}, "ground_state": {"method": "r²SCAN", "program": "our DFT code", "energy_above_hull_meV_per_atom": 11, "magnetic_order": "ferromagnetic", "kind_of_order_is_decided_in_this_method": false}, "notes_on_the_results": {"notes": ["A run for this analysis departs from the ground state's: a moment differs by 0.98 μB. So one of the two isn't converged, or they are in different states. For that reason its figures, which follow, don't count as the crystal's values.", "Bader charges, in e, as each element's mean: Sr +1.17, Al −1.29 and Sn −2.56.", "Where an element's atoms differ, their charges by site are: Sr1 −0.34, Sr2 +1.23, Sr3 +1.30, Sr4 +1.20 and Al −1.33 to −1.28.", "The atoms' regions have mean volumes, in Å³, of: Sr 26.7, Al 41.7 and Sn 66.3.", "The remaining notes are on the crystal's structure and ground state.", "The magnetic order is undecided, since the lowest states are too close to rank with confidence.", "A distortion to a lower symmetry strains the crystal by up to 0.3% and shifts atoms by up to 0.05 Å, which is averaged out in the structure that is given."]}, "run_times": {"this_property": ["Our DFT code, r²SCAN single point with Bader charges, 2 runs (72 atoms, 32 k-points, spin-polarised): 15 min each on 16 vCPUs (AMD EPYC)."]}}